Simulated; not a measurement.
{"formula": "CoNiSi4", "space_group": "P4/mmm", "property": "electric field gradients and quadrupole couplings", "method": {"name": "r²SCAN", "program": "dft", "known_error": "In our tests on 74 crystals, 83 quadrupole couplings of various elements lay typically 10% from the measured ones, and within 25% four times in five, though small ones can be far off."}, "notes": ["The gradients are for atoms at rest. Vzz is the tensor's principal value of largest size. A coupling is the size of eQVzz/h, for the isotope's tabulated quadrupole moment Q (Stone, IAEA, INDC(NDS)-0833, 2021)."], "caution": "Some of these results are doubtful; see the notes after them.", "structure": {"cell": {"a": 3.773, "c": 5.33}, "sites": [["Co", "1a", 0, 0, 0], ["Ni", "1d", 0.5, 0.5, 0.5], ["Si", "4i", 0, 0.5, 0.2458]], "relaxed_in": "r²SCAN", "starting_structure": "an ordered model of a disordered alloy, made by putting other elements into a structure from the Materials Project or the Crystallography Open Database and relaxing it with the learned potential PET-OMat"}, "values": {"sites": {"Co": {"Vzz_1e21_V_per_m2": 0.37, "asymmetry": 0.0, "Vzz_axis": "along c", "isotope": "59Co", "quadrupole_coupling_size_MHz": 3.71, "highest_NQR_line_MHz": 0.795}, "Ni": {"Vzz_1e21_V_per_m2": null}, "Si": {"Vzz_1e21_V_per_m2": -1.14, "asymmetry": 0.94}}}, "ground_state": {"method": "r²SCAN", "program": "dft", "energy_above_hull_meV_per_atom": 0, "magnetic_order": "none"}, "notes_on_the_results": {"notes": ["In 10²¹ V/m², Vzz comes out as −0.17 (asymmetry 0.00) at Ni. That isn't given as a value, since it changes much with the k-points.", "At Co, a coarser mesh of k-points changes the gradient by 11%.", "By Löwdin's projections, Co's d orbitals hold 8.11 electrons, and dxy + dx²−y² − (dxz + dyz)/2 − dz² is 0.00, with z along the axis of Vzz. These counts move charge from anions to cations, so they compare only between sites with like neighbours, and to about 0.03 electron. A positive imbalance makes Vzz more positive, but uneven p orbitals, which aren't counted, often outweigh it.", "At Si, a coarser mesh of k-points may change the gradient by up to a quarter, or by 0.04 × 10²¹ V/m² where it is small.", "Where the asymmetry is near 1, Vzz's sign and axis say little."]}, "run_times": {"this_property": ["r²SCAN single point with electric field gradients (6 atoms, 4,950 k-points): 7 s on 16 vCPUs (AMD EPYC).", "r²SCAN single point with electric field gradients (6 atoms, 2,304 k-points): 8 s on 4 vCPUs (AMD EPYC).", "r²SCAN single point (6 atoms, 1,210 k-points): 8 s on 4 vCPUs (AMD EPYC).", "Together these used 2.9 vCPU-minutes."]}}